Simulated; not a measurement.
{"formula": "Y6P3Se2S", "space_group": "C2/m", "property": "orbital make-up of the electronic states", "method": {"name": "r²SCAN, with Löwdin's projections of the states", "program": "our DFT code", "known_error": "In our tests on 61 crystals, our DFT code and VASP agreed within 0.05 eV on a centre and 1 point on a share nine times in ten, but another choice of orbitals often changes a share by 10 to 60% of itself, and typically moves a centre by 0.1 eV, or by 0.3 for an early metal's d and 0.7 for a metal's p."}, "notes": ["Our DFT code projects the states on free atoms' orbitals, made orthogonal by Löwdin's method, and our own script averages over energy, so counts and shares are approximate.", "A shell's centre is the mean energy of the middle 80% of its filled states, over all its element's atoms, and its marks are the means around their 10% and 90% points. Its count includes its share of the bonds, so a formally empty shell has one too.", "Energies are from the Fermi level, and states are counted down to −17 eV. A shell may have gaps between its marks, so its centre is a mean and needn't be a level. Weight in a distant band can pull a mark far out, and the centre too.", "Densities of states are of both spins, and are converged to about 5%, except beside narrow peaks and in dips. Those at the Fermi level are averaged over about 0.1 eV, so beside a steep edge they take in its tail.", "The rest of the states lies in shells that aren't named, such as most elements' outer s, or in no orbital, as between the atoms. Most metals' empty p shells aren't projected on, so their neighbours' counts and shares take in part of that weight.", "The d shell of Y is wide enough to take in part of the neighbours' states, so its weight in the filled states and at the Fermi level can be too high.", "These states are calculated without spin–orbit coupling, which would split Se 4p."], "structure": {"cell": {"a": 17.586, "b": 4.005, "c": 8.081, "beta": 103.93}, "sites": [["Y", "4i", 0.1617, 0, 0.0958], ["Y", "4i", 0.1684, 0, 0.5705], ["Y", "4i", 0.4952, 0, 0.7545], ["P", "2a", 0, 0, 0], ["P", "4i", 0.3327, 0, 0.6656], ["Se", "4i", 0.3336, 0, 0.1665], ["S", "2c", 0, 0, 0.5]], "relaxed_in": "r²SCAN", "starting_structure": "a calculated one from the Alexandria database"}, "values": {"filled_shells": {"Y 4d": {"electrons_per_atom": 2.0, "centre_eV": null, "lower_mark_eV": null, "upper_mark_eV": -0.5}, "P 3p": {"electrons_per_atom": 4.0, "centre_eV": -3.4, "lower_mark_eV": -4.7, "upper_mark_eV": -2.7}, "Se 4p": {"electrons_per_atom": 4.7, "centre_eV": -4.77, "lower_mark_eV": -5.8, "upper_mark_eV": -3.4}, "S 3p": {"electrons_per_atom": 4.8, "centre_eV": -5.01, "lower_mark_eV": -5.9, "upper_mark_eV": -3.8}}, "states_at_the_fermi_level_per_eV_per_atom": 0.33, "mean_states_per_eV_per_atom_in_ranges_from_the_fermi_level": {"−1.5 to 0 eV": 0.17, "−0.3 to 0 eV": 0.3, "0 to 0.3 eV": 0.32, "0 to 1.5 eV": 0.46}, "shares_at_the_fermi_level_percent": {"Y 4d": 83, "P 3p": 5, "Se 4p": 4, "S 3p": 2, "the rest": 6}, "states_at_the_fermi_level_per_eV_per_atom_of_its_element": {"Y 4d": 0.55, "P 3p": 0.068, "Se 4p": 0.078, "S 3p": 0.07}}, "ground_state": {"method": "r²SCAN", "program": "our DFT code", "energy_above_hull_meV_per_atom": 4, "magnetic_order": "none"}, "notes_on_the_results": {"notes": ["Part of Y 4d lies far down, among the s bands, which pull its lower mark down to −10.0 eV, and can pull its centre too, which comes out at −3.86 eV, so neither is given as a value.", "Within 1.5 eV of the Fermi level the density of states, per eV and atom and averaged over about 0.1 eV, is highest (0.69) at the upper end of that range. Within 1.5 eV of the Fermi level it is lowest (0.020) at the lower end of that range."]}, "run_times": {"this_property": ["Our DFT code, r²SCAN single point with density of states (12 atoms, 405 k-points, 2,601-point k-mesh for the density of states): 85 s on 16 vCPUs (AMD EPYC)."]}}